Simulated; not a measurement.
{"material": "TiN(001) on Sr₂TiO₄(001) (K₂NiF₄ structure)", "family": "metal films on oxides and halides", "design": {"metal": "TiN(001)", "substrate": "Sr2TiO4(001)"}, "interface": "TiN(001) on Sr₂TiO₄(001) (K₂NiF₄ structure)", "metal_structure": "rock salt", "model": "A clean film on a clean face, at 0 K. It is strained to a common cell with at least six of its atoms to a layer, and never to a smaller one or a multiple of that, even where the two lattices match, so it usually meets the face at many different sites. The work of adhesion is the work to part them, or twice the metal's surface energy if that is less. The contact angle follows from it by the Young–Dupré equation.", "method": "r²SCAN+rVV10 with PAW at 450 eV, in the DFT code. The learned potential PET-MAD searched for the face's reconstruction and the film's placing, and DFT relaxed the lowest that it found, with the ceramic's lower half held and the film's outer layers rigid. There is no dipole correction. Each material's crystal and surface energy, and an insulator's band edges, were calculated once beforehand, and aren't among this design's timed runs.", "check_against_measurements": {"summary": "The work of adhesion was compared with published wetting, mostly read at second hand (Harding 1970, Ogino 1973, Li 1992, Gladkikh 2015, and others). Nearly all is of liquid drops, whose works were divided by 0.78, the median ratio of the liquids' measured tensions to the calculated surface energies. On 46 pairs, changes were 0.73 J/m² off, against 0.84 for predicting none, but changes of substrate alone were no better than predicting none, and Fe, Co and Ni on silica came out about 1 J/m² too low. So the least change is supported only for a change of metal. A single contact angle, fitted to all pairs, does better, at 0.60. Pairs that reacted in the laboratory were left out, though some are allowed here, such as Ti on MgO. The angle was not scored, and the height and the barrier are unchecked. Three pairs that were found later, on Y₂O₃ and BaTiO₃, were missed by 0.4 to 0.6 J/m², and leave those figures nearly as they are. Only 16 of the listed crystals were compared, so the rest are unchecked, as are films of Sb, Bi and compounds.", "properties": {"work of adhesion": {"bar": "missed, with an error in a change of 0.73 J/m² where at most 0.45 was allowed, and 73% of signs right where 80% were needed", "least_change_taken_as_resolved": "0.8 J/m²"}}, "failed": {"a work of adhesion's change between two substrates": "an error in a change of 0.68 J/m², against a bar of 0.45 and 0.60 for predicting no change"}}, "warnings": ["A barrier below about 1 eV may be no barrier at all, since r²SCAN's Fermi level stops near its own conduction edge, which lies up to 0.8 eV below HSE06's.", "There is no Hubbard U, and no spin unless the metal is a magnet, so electrons that pass to the oxide's cations are poorly described.", "The film is perfectly ordered, and none of its elements is let gather at a face. Its contact angle is only formal."], "caution": "Some of these results are doubtful; see the notes after them.", "work_of_adhesion_J_per_m2": 0.89, "work_to_part_J_per_m2": 0.89, "work_to_part_before_sides_relax_J_per_m2": 1.88, "work_to_part_by_PET_MAD_J_per_m2": 0.6, "given_back_as_sides_relax_J_per_m2": {"film": 0.5, "ceramic": 0.49}, "contact_angle_degrees": 120, "metal_surface_energy_J_per_m2": 1.78, "ceramic_surface_energy_mean_of_both_faces_J_per_m2": 0.91, "first_layer_above_highest_ceramic_atom_angstrom": 2.19, "first_layer_to_nearest_ceramic_atom": {"N–O": {"least_angstrom": 2.85, "mean_angstrom": 2.97, "film_atoms": 8, "film_atoms_near_the_least": 8, "near_means_within_angstrom": 0.35}, "N–Sr": {"least_angstrom": 2.79, "mean_angstrom": 3.16, "film_atoms": 8, "film_atoms_near_the_least": 4, "near_means_within_angstrom": 0.35}, "N–Ti": {"least_angstrom": 4.67, "mean_angstrom": 4.99, "film_atoms": 8, "film_atoms_near_the_least": 4, "near_means_within_angstrom": 0.35}, "Ti–O": {"least_angstrom": 1.88, "mean_angstrom": 2.98, "film_atoms": 8, "film_atoms_near_the_least": 2, "near_means_within_angstrom": 0.35}, "Ti–Sr": {"least_angstrom": 3.18, "mean_angstrom": 3.36, "film_atoms": 8, "film_atoms_near_the_least": 8, "near_means_within_angstrom": 0.35}, "Ti–Ti": {"least_angstrom": 4.63, "mean_angstrom": 4.95, "film_atoms": 8, "film_atoms_near_the_least": 4, "near_means_within_angstrom": 0.35}}, "in_the_top_angstrom_of_a_cell_of_the_bare_face": "1 O and 1 Sr", "area_angstrom2": 75.1, "film_principal_strains": [0.0254, 0.0254], "angle_as_laid_between_film_shortest_in_plane_bond_and_face_shortest_repeat_degrees": 26.6, "k_mesh": [3, 3, 1], "electron_barrier_with_HSE06_edges_eV": -0.12, "ceramic_HSE06_gap_on_its_mesh_eV": 3.54, "barrier_range_over_the_middle_atoms_eV": 1.41, "barrier_definition": "The bulk's HSE06 conduction edge, lined up on the electrostatic potential at the slab's middle atoms, less the slab's r²SCAN+rVV10 Fermi level. The range is the span of those atoms' line-ups. That span is between single sites of a thin, relaxed slab, and isn't the mean's error. In 173 test designs the innermost atoms alone moved the mean by at most about 0.25 eV.", "bulk_HSE06_and_r2SCAN_edges_seconds_on_16_CPUs": 85, "crystals": ["Sr₂TiO₄ is indexed in I4/mmm, with a = 3.875 Å, c = 12.558 Å, as DFT relaxed it. It started from the Crystallography Open Database's entry 1517788, which PET-MAD relaxed first."], "structure_relaxed_by_PET_MAD": {"cell_angstrom": [[3.875, 7.75, 0.0], [-7.75, 3.875, 0.0], [0.0, 0.0, 30.374]], "elements": ["O", "O", "O", "O", "O", "Sr", "Sr", "Sr", "Sr", "Sr", "Ti", "Ti", "Ti", "Ti", "Ti", "O", "O", "O", "O", "O", "O", "O", "O", "O", "O", "Sr", "Sr", "Sr", "Sr", "Sr", "O", "O", "O", "O", "O", "O", "O", "O", "O", "O", "Sr", "Sr", "Sr", "Sr", "Sr", "Ti", "Ti", "Ti", "Ti", "Ti", "O", "O", "O", "O", "O", "O", "O", "O", "O", "O", "Sr", "Sr", "Sr", "Sr", "Sr", "O", "O", "O", "O", "O", "Ti", "Ti", "Ti", "Ti", "Ti", "Ti", "Ti", "Ti", "N", "N", "N", "N", "N", "N", "N", "N", "Ti", "Ti", "Ti", "Ti", "Ti", "Ti", "Ti", "Ti", "N", "N", "N", "N", "N", "N", "N", "N", "Ti", "Ti", "Ti", "Ti", "Ti", "Ti", "Ti", "Ti", "N", "N", "N", "N", "N", "N", "N", "N", "Ti", "Ti", "Ti", "Ti", "Ti", "Ti", "Ti", "Ti", "N", "N", "N", "N", "N", "N", "N", "N"], "positions_angstrom": [[-3.874, 3.878, 5.5], [-3.874, 7.753, 5.5], [0.001, 0.003, 5.5], [0.001, 3.878, 5.5], [0.001, 7.753, 5.5], [-1.941, 5.809, 5.659], [-1.941, 9.684, 5.659], [-5.816, 5.809, 5.659], [1.934, 5.809, 5.659], [-1.941, 1.934, 5.659], [-3.876, 3.873, 7.447], [-3.876, 7.748, 7.447], [-3.876, 11.623, 7.447], [-0.001, 3.873, 7.447], [-0.001, 7.748, 7.447], [-1.939, 3.872, 7.456], [-1.939, 7.747, 7.456], [-5.814, 3.872, 7.456], [1.936, 3.872, 7.456], [1.936, 7.747, 7.456], [-3.879, 5.811, 7.457], [-3.879, 9.686, 7.457], [-0.004, 1.936, 7.457], [-0.004, 5.811, 7.457], [-0.004, 9.686, 7.457], [-1.938, 5.812, 9.307], [-1.938, 9.687, 9.307], [-5.812, 5.812, 9.307], [1.938, 5.812, 9.307], [-1.938, 1.938, 9.307], [-3.875, 3.875, 9.466], [-3.875, 7.75, 9.466], [0.0, 0.0, 9.466], [0.0, 3.875, 9.466], [0.0, 7.75, 9.466], [-1.955, 5.868, 11.851], [-1.942, 9.694, 11.786], [-5.804, 5.806, 11.784], [1.963, 5.75, 11.85], [-1.935, 1.936, 11.819], [-3.726, 3.894, 11.934], [-3.873, 7.75, 11.936], [-0.143, -0.017, 11.933], [-0.04, 3.953, 11.951], [0.044, 7.674, 11.95], [-1.92, 5.831, 13.933], [-1.918, 9.708, 13.589], [-5.829, 5.793, 13.586], [1.923, 5.798, 13.932], [-1.937, 1.938, 13.846], [-3.941, 5.831, 13.865], [-3.801, 9.672, 13.87], [0.029, 1.912, 13.822], [0.003, 5.812, 13.905], [-0.021, 9.715, 13.829], [-1.916, 3.893, 13.827], [-1.903, 7.832, 13.921], [-5.808, 3.877, 13.884], [1.912, 3.795, 13.92], [1.922, 7.73, 13.815], [-3.93, 3.98, 15.705], [-3.885, 7.747, 15.666], [0.061, -0.088, 15.705], [-0.049, 3.69, 15.699], [0.055, 7.934, 15.699], [-2.085, 5.874, 15.766], [-1.645, 9.933, 16.381], [-6.093, 5.598, 16.374], [2.089, 5.756, 15.767], [-1.924, 1.921, 15.727], [1.495, 11.138, 18.723], [2.389, 8.282, 18.719], [-2.289, 13.241, 18.25], [-1.576, 10.046, 18.25], [-0.478, 7.242, 18.796], [4.365, 12.176, 18.792], [-4.45, 9.263, 18.718], [0.587, 14.027, 18.721], [3.408, 10.25, 18.507], [-3.456, 11.147, 18.431], [-0.406, 12.148, 18.433], [0.477, 9.174, 18.512], [1.42, 6.342, 18.596], [-1.419, 15.099, 18.505], [-2.445, 8.191, 18.508], [2.467, 13.08, 18.6], [2.406, 13.072, 20.721], [3.451, 10.162, 20.667], [-1.44, 14.99, 20.67], [-0.535, 12.104, 20.628], [0.433, 9.255, 20.669], [1.478, 6.345, 20.719], [-3.334, 11.189, 20.624], [-2.429, 8.305, 20.671], [1.454, 11.148, 20.666], [2.431, 8.271, 20.664], [-2.397, 13.097, 20.575], [-1.466, 10.196, 20.576], [-0.492, 7.29, 20.71], [4.378, 12.128, 20.708], [-4.357, 9.239, 20.667], [0.493, 14.054, 20.669], [1.46, 11.163, 22.762], [2.428, 8.257, 22.762], [-2.415, 13.1, 22.762], [-1.447, 10.194, 22.762], [-0.478, 7.288, 22.762], [4.366, 12.132, 22.762], [-4.353, 9.226, 22.762], [0.491, 14.069, 22.762], [3.397, 10.194, 22.762], [-3.384, 11.163, 22.762], [-0.478, 12.132, 22.762], [0.491, 9.226, 22.762], [1.46, 6.319, 22.762], [-1.447, 15.038, 22.762], [-2.415, 8.257, 22.762], [2.428, 13.1, 22.762], [2.428, 13.1, 24.874], [3.397, 10.194, 24.874], [-1.447, 15.038, 24.874], [-0.478, 12.132, 24.874], [0.491, 9.225, 24.874], [1.46, 6.319, 24.874], [-3.384, 11.163, 24.874], [-2.415, 8.257, 24.874], [1.46, 11.163, 24.874], [2.428, 8.257, 24.874], [-2.415, 13.1, 24.874], [-1.447, 10.194, 24.874], [-0.478, 7.288, 24.874], [4.366, 12.132, 24.874], [-4.353, 9.226, 24.874], [0.491, 14.069, 24.874]]}, "structure_relaxed_by_DFT": {"cell_angstrom": [[3.875, 7.75, 0.0], [-7.75, 3.875, 0.0], [0.0, 0.0, 30.374]], "elements": ["O", "O", "O", "O", "O", "Sr", "Sr", "Sr", "Sr", "Sr", "Ti", "Ti", "Ti", "Ti", "Ti", "O", "O", "O", "O", "O", "O", "O", "O", "O", "O", "Sr", "Sr", "Sr", "Sr", "Sr", "O", "O", "O", "O", "O", "O", "O", "O", "O", "O", "Sr", "Sr", "Sr", "Sr", "Sr", "Ti", "Ti", "Ti", "Ti", "Ti", "O", "O", "O", "O", "O", "O", "O", "O", "O", "O", "Sr", "Sr", "Sr", "Sr", "Sr", "O", "O", "O", "O", "O", "Ti", "Ti", "Ti", "Ti", "Ti", "Ti", "Ti", "Ti", "N", "N", "N", "N", "N", "N", "N", "N", "Ti", "Ti", "Ti", "Ti", "Ti", "Ti", "Ti", "Ti", "N", "N", "N", "N", "N", "N", "N", "N", "Ti", "Ti", "Ti", "Ti", "Ti", "Ti", "Ti", "Ti", "N", "N", "N", "N", "N", "N", "N", "N", "Ti", "Ti", "Ti", "Ti", "Ti", "Ti", "Ti", "Ti", "N", "N", "N", "N", "N", "N", "N", "N"], "positions_angstrom": [[-3.874, 3.878, 5.5], [-3.874, 7.753, 5.5], [0.001, 0.003, 5.5], [0.001, 3.878, 5.5], [0.001, 7.753, 5.5], [-1.941, 5.809, 5.659], [-1.941, 9.684, 5.659], [-5.816, 5.809, 5.659], [1.934, 5.809, 5.659], [-1.941, 1.934, 5.659], [-3.876, 3.873, 7.447], [-3.876, 7.748, 7.447], [-3.876, 11.623, 7.447], [-0.001, 3.873, 7.447], [-0.001, 7.748, 7.447], [-1.939, 3.872, 7.456], [-1.939, 7.747, 7.456], [-5.814, 3.872, 7.456], [1.936, 3.872, 7.456], [1.936, 7.747, 7.456], [-3.879, 5.811, 7.457], [-3.879, 9.686, 7.457], [-0.004, 1.936, 7.457], [-0.004, 5.811, 7.457], [-0.004, 9.686, 7.457], [-1.938, 5.812, 9.307], [-1.938, 9.687, 9.307], [-5.812, 5.812, 9.307], [1.938, 5.812, 9.307], [-1.938, 1.938, 9.307], [-3.875, 3.875, 9.466], [-3.875, 7.75, 9.466], [0.0, 0.0, 9.466], [0.0, 3.875, 9.466], [0.0, 7.75, 9.466], [-1.949, 5.868, 11.816], [-1.936, 9.699, 11.748], [-5.81, 5.806, 11.747], [1.952, 5.761, 11.816], [-1.937, 1.94, 11.782], [-3.734, 3.895, 11.932], [-3.874, 7.753, 11.941], [-0.139, -0.016, 11.932], [-0.04, 3.954, 11.955], [0.041, 7.676, 11.955], [-1.928, 5.835, 13.914], [-1.917, 9.71, 13.564], [-5.831, 5.796, 13.562], [1.93, 5.797, 13.913], [-1.936, 1.94, 13.825], [-3.938, 5.832, 13.818], [-3.809, 9.674, 13.82], [0.022, 1.913, 13.789], [0.001, 5.815, 13.911], [-0.019, 9.717, 13.793], [-1.918, 3.896, 13.804], [-1.907, 7.828, 13.88], [-5.81, 3.878, 13.844], [1.91, 3.804, 13.878], [1.92, 7.733, 13.8], [-3.935, 3.968, 15.651], [-3.879, 7.752, 15.636], [0.064, -0.082, 15.652], [-0.044, 3.702, 15.652], [0.048, 7.927, 15.652], [-2.127, 5.88, 15.757], [-1.672, 9.906, 16.302], [-6.071, 5.615, 16.299], [2.128, 5.752, 15.757], [-1.931, 1.933, 15.714], [1.486, 11.128, 18.639], [2.395, 8.289, 18.636], [-2.262, 13.291, 18.175], [-1.602, 9.987, 18.176], [-0.452, 7.223, 18.714], [4.334, 12.187, 18.712], [-4.517, 9.269, 18.627], [0.648, 14.016, 18.629], [3.42, 10.229, 18.455], [-3.458, 11.12, 18.386], [-0.409, 12.165, 18.386], [0.46, 9.183, 18.457], [1.413, 6.348, 18.528], [-1.425, 15.096, 18.444], [-2.442, 8.187, 18.447], [2.47, 13.064, 18.53], [2.386, 13.064, 20.651], [3.47, 10.134, 20.6], [-1.432, 14.968, 20.612], [-0.565, 12.087, 20.555], [0.414, 9.277, 20.601], [1.499, 6.348, 20.649], [-3.303, 11.199, 20.553], [-2.436, 8.319, 20.613], [1.453, 11.145, 20.574], [2.43, 8.267, 20.573], [-2.396, 13.1, 20.499], [-1.471, 10.186, 20.5], [-0.49, 7.287, 20.62], [4.373, 12.125, 20.619], [-4.361, 9.235, 20.575], [0.494, 14.051, 20.576], [1.457, 11.159, 22.675], [2.426, 8.253, 22.675], [-2.418, 13.096, 22.675], [-1.449, 10.19, 22.675], [-0.48, 7.284, 22.675], [4.364, 12.128, 22.675], [-4.355, 9.222, 22.675], [0.489, 14.065, 22.675], [3.395, 10.19, 22.675], [-3.386, 11.159, 22.675], [-0.48, 12.128, 22.675], [0.488, 9.222, 22.675], [1.457, 6.315, 22.675], [-1.449, 15.034, 22.675], [-2.418, 8.253, 22.675], [2.426, 13.096, 22.675], [2.426, 13.096, 24.787], [3.395, 10.19, 24.787], [-1.449, 15.034, 24.787], [-0.48, 12.128, 24.787], [0.489, 9.222, 24.787], [1.457, 6.315, 24.787], [-3.386, 11.159, 24.787], [-2.418, 8.253, 24.787], [1.457, 11.159, 24.787], [2.426, 8.253, 24.787], [-2.418, 13.096, 24.787], [-1.449, 10.19, 24.787], [-0.48, 7.284, 24.787], [4.364, 12.128, 24.787], [-4.355, 9.222, 24.787], [0.489, 14.065, 24.787]]}, "notes_on_the_results": {"known_limit": "The work to part is the strained film's, while the metal's surface energy is the unstrained one. The contact angle, the cap on the work of adhesion and any interface energy therefore mix the two, and may be biased where the strain changes the film's area by over 5%, as it does in this cell. The size of that bias wasn't calculated. The size of a negative barrier is unsure. Such a value says only that this method finds no barrier, with r²SCAN+rVV10's Fermi level above even HSE06's bulk conduction edge. Electrons can then enter the ceramic and bend its bands over 1 to 3 nm, so the value depends on the depth at which it's read, which here is the middle of a thin slab. On TiO₂ and titanates, and less so on NaTaO₃ and WO₃, a negative value may come more from the line-up than from bending, as it depends on which atoms place the edge. Which atoms place the edge correctly wasn't established.", "warnings": ["The ceramic's top, from which the height is taken, is at its highest O, and 0.58 Å above the bare face's. Of the atoms in its outer 1 Å, 2 of 5 O have risen by 0.58 Å. The rest have kept their heights within 0.1 Å."]}, "run_times": ["search of a film's placings with PET-MAD (134 atoms): 179 s on 16 vCPUs (AMD EPYC).", "r²SCAN+rVV10 relaxation of a slab, 5 runs (64 to 134 atoms): 34 to 393 s each on 16 vCPUs (AMD EPYC).", "r²SCAN+rVV10 levels of a slab (134 atoms): 109 s on 16 vCPUs (AMD EPYC)."]}